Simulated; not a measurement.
{"formula": "Mg2NiGa8", "space_group": "P4/mmm", "property": "optical response and colour of a metal", "method": {"name": "r²SCAN", "program": "dft", "known_error": "In our tests on 21 metals, its reflectance near 633 nm missed the measured one by 4 percentage points in the median, but by 19 to 28 in copper, TiN and AuAl₂, and in an earlier test by 38 in VN."}, "notes": ["The spectrum is that of independent particles, without local fields or spin–orbit coupling. The free electrons' damping isn't calculated, but taken as 0.1 eV. The transitions between bands are smeared by 0.1 eV, and their lifetimes, which would smooth peaks and dips, are left out.", "A reflectance is a flat surface's at normal incidence, and the colour is that of its mirror reflection in daylight. They and ε are means over polarisations. The film is free-standing and has that mean ε, and the sunlight is AM1.5G. The sphere is far smaller than the wavelength, and a value for a range is a mean over photon energy.", "The lowest plasmon is taken as the first energy at which ε₁ rises through zero with an ε₂ under 2, or under 5 if that zero is sharp. The strongest peak of energy loss can lie far higher. Over 8 eV ε₁ often grazes zero, so the plasmon can be many eV wide, and another zero could have counted. Its energy hasn't been tested against measurement."], "structure": {"cell": {"a": 4.131, "c": 10.809}, "sites": [["Mg", "2g", 0, 0, 0.3089], ["Ni", "1a", 0, 0, 0], ["Ga", "2e", 0, 0.5, 0.5], ["Ga", "2h", 0.5, 0.5, 0.3028], ["Ga", "4i", 0, 0.5, 0.1232]], "relaxed_in": "r²SCAN", "starting_structure": "a calculated one from the Alexandria database"}, "values": {"unscreened_plasma_energy_of_free_electrons_eV": 7.39, "least_unscreened_plasma_energy_over_polarisations_eV": 6.59, "polarisation_of_plasmon_and_onset": "across c", "lowest_plasmon_eV": 14.04, "interband_onset_eV": null, "reflectance_percent": {"450 nm": 78, "550 nm": 79, "633 nm": 81, "650 nm": 81}, "permittivity_at_633_nm": {"ε1": -32, "ε2": 30}, "interband_ε2": {"0.5 eV": 189, "0.75 eV": 106, "1 eV": 63, "1.25 eV": 47, "1.5 eV": 37, "2 eV": 28, "3 eV": 12, "5 eV": 3.6}, "plasmonic_quality_−ε1/ε2_at_633_nm": 1.1, "colour_CIELAB": {"L*": 91, "a*": 1, "b*": 1, "C*": 1}, "sunlight_absorbed_by_an_opaque_piece_percent": 18, "daylight_through_a_10_nm_film_percent": 11, "width_of_hyperbolic_range_eV": 0.0, "absorption_of_a_small_sphere_in_water_um2_per_um3": {"400 to 700 nm": 6.7, "700 to 1350 nm": 1.9}, "mean_interband_ε2_from_800_to_2500_nm": 80}, "ground_state": {"method": "r²SCAN", "program": "dft", "energy_above_hull_meV_per_atom": 77, "magnetic_order": "none"}, "notes_on_the_results": {"notes": ["The free electrons' plasma energy is 7.39 eV (7.8 across c and 6.6 along c). The plasmon is given for light polarised across c, where the crystal conducts best. With the transitions between bands, the lowest plasmon lies at 14.04 eV, where that polarisation's ε₁ rises through zero and ε₂, with the free electrons' part, is 0.18.", "For light polarised across c, the ε₂ of the transitions between bands is already over 1 at 0.3 eV, the lowest energy that is looked at, so no onset is given. A clear window, in which it stays under 1 just above the plasmon, is looked for only where the plasmon lies under 5 eV.", "At 633 nm, depending on the polarisation, it reflects 80% across c and 83% along c, a contrast of 3 points.", "The absorption of a small sphere of it in water has no strong, clear peak between 0.5 and 5 eV, but rises to 60 μm² per μm³ by 5 eV. The sphere's plasmon needs ε₁ near −3.5 and a small ε₂."]}, "run_times": {"this_property": ["r²SCAN single point with independent-particle optics (11 atoms, 324 k-points, 162-point k-mesh for the optics, 135 bands, k·p interpolation between the k-points): 3.0 min on 4 vCPUs (AMD EPYC)."]}}